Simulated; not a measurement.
{"formula": "C22H24N4O4Zn", "space_group": "P-1", "property": "point defect", "of": {"defect": "Cl on O's site", "site": ["O", "2i", 0.164, 0.1614, 0.0329]}, "method": {"name": "DD-RSH-CAM supercell at one k-point, with the atoms held where r²SCAN+rVV10 left them after a search in PBEsol, and corrected for its size", "program": "VASP 6.6.1, with our DFT code for the band gap and the permittivities, and pydefect 0.10.1 for the correction", "known_error": "Seventeen donors' levels were 0.19 eV from measured ones on average, but the six deeper than 0.1 eV were 0.4 off and the worst 1.7."}, "notes": ["Only the nearest neighbours are listed, so longer bonds may be left out.", "In our tests on nine oxides of Zn, Cd or main-group metals, DD-RSH-CAM's gap was always wider than the measured one, by 0.7 eV on average. So this gap may be too wide, and levels may lie nearer one edge or both than is given.", "The remaining notes are on the crystal's structure and ground state.", "The gap in r²SCAN+rVV10 is typically 20 to 30% too narrow, by our tests."], "caution": "Some of these results are doubtful; see the notes after them.", "values": {"host_band_gap_eV": 4.56, "stable_charges": [1, 0], "transition_levels": [{"charges": "+1/0", "above_valence_band_eV": null, "below_conduction_band_eV": null}]}, "structure": {"cell": {"a": 6.877, "b": 8.17, "c": 9.803, "alpha": 82.42, "beta": 73.13, "gamma": 75.07}, "sites": [["N", "2i", 0.0771, 0.0431, 0.4933], ["N", "2i", 0.2708, 0.8917, 0.8213], ["H", "2i", 0.0796, 0.6785, 0.4084], ["H", "2i", 0.0772, 0.4793, 0.3533], ["H", "2i", 0.0952, 0.7566, 0.7658], ["H", "2i", 0.162, 0.4688, 0.7777], ["H", "2i", 0.1966, 0.956, 0.2887], ["H", "2i", 0.2992, 0.5689, 0.2829], ["H", "2i", 0.3273, 0.3784, 0.0942], ["H", "2i", 0.3037, 0.2391, 0.5286], ["H", "2i", 0.35, 0.5, 0.9281], ["H", "2i", 0.3652, 0.6577, 0.5417], ["H", "2i", 0.471, 0.0169, 0.862], ["H", "2i", 0.5148, 0.2943, 0.9408], ["Zn", "1a", 0, 0, 0], ["C", "2i", 0.0409, 0.696, 0.2], ["C", "2i", 0.1145, 0.3577, 0.8369], ["C", "2i", 0.1287, 0.5972, 0.3184], ["C", "2i", 0.2018, 0.2901, 0.9511], ["C", "2i", 0.2113, 0.0284, 0.37], ["C", "2i", 0.2445, 0.7916, 0.734], ["C", "2i", 0.3566, 0.3727, 0.9793], ["C", "2i", 0.3956, 0.7379, 0.6093], ["C", "2i", 0.3915, 0.1019, 0.3382], ["C", "2i", 0.4216, 0.2061, 0.4293], ["C", "2i", 0.4506, 0.9405, 0.787], ["O", "2i", 0.1168, 0.8218, 0.1417], ["O", "2i", 0.164, 0.1614, 0.0329]], "relaxed_in": "r²SCAN+rVV10", "starting_structure": "a measured one from the Crystallography Open Database"}, "ground_state": {"method": "r²SCAN+rVV10", "program": "our DFT code", "energy_above_hull_meV_per_atom": 207, "magnetic_order": "none"}, "notes_on_the_results": {"notes": ["Charges from +1 to −1 were calculated, in a supercell of 110 atoms whose images lie 9.2 Å apart. There, at one mean-value k-point, away from Γ, VASP relaxed ten defect structures with PBEsol, and then, with r²SCAN+rVV10, the best at each charge that the defect held. A relaxation stops, often at its first step in the second functional, once it is predicted to gain under 4 meV more in the first or 8 meV in the second, and that gain is counted. One that runs out of steps may have up to 50 meV left. The size correction (after Kumagai and Oba) uses a static permittivity of 3.2 to 5.0 by axis. Of two sites it is on the one that is lowest at a charge of +1, by 0.02 eV in PBEsol. Its other charges were started only there, and on another site its levels may differ.", "VASP then ran DD-RSH-CAM on two of the defect's structures and on the perfect cell, with the atoms held. Those are the states that were stable in r²SCAN or might become so, and the hybrid hasn't tested any other charge. The valence-band top is the perfect cell's highest level, moved by r²SCAN's step from its k-point to the true top, and the gap of 4.6 eV is DD-RSH-CAM's by our DFT code. DD-RSH-CAM's share of exact exchange falls from 100% at short range to 32% at long range, which is the inverse of the crystal's electronic permittivity, and is half way between at 0.4 Å.", "A carrier that is widely spread in r²SCAN isn't shown to be localised in the hybrid. In so small a cell its exchange with itself and the size correction then make its level too deep, so that isn't settled.", "As the Fermi level rises through the gap, the defect's charge goes from +1 to 0. (+1/0) isn't settled, and came out 3.30 eV above the valence-band top and 1.26 eV below the conduction-band bottom. No negative state was found to be stable in the gap.", "Counting from the valence-band top, the study from r²SCAN+rVV10's energies, in HSE06's gap of 2.9 eV, has (+1/0) not settled.", "At a charge of +1, it has 1 C at 1.73 Å, where O had 1 C at 1.27 Å, and lies 0.5 Å off the site, and 2 H atoms have moved 0.8 to 0.9 Å away from the defect's site. At a charge of 0, with one unpaired electron and 60% of the atoms' spin on two C and one O, it has 1 C at 1.72 Å, where O had 1 C at 1.27 Å, and lies 0.5 Å off the site, and 2 H atoms have moved 0.8 to 0.9 Å away from the defect's site.", "At a charge of 0, DD-RSH-CAM leaves a force of 3.5 eV/Å, net of any in the perfect cell, on an atom, so that state might gain up to some tenths of an eV by relaxing.", "At a charge of −1 the extra electrons spread widely from each of the search's usual starting structures that settled in PBEsol, whose conduction band lies too low. So three distorted starting structures were relaxed again at a k-point where that band lies 0.10 eV higher. None gave a settled structure with those electrons localised in the gap. A DX centre isn't ruled out.", "The remaining notes are on the crystal's structure and ground state.", "Its volume ends 7% smaller than in the measured structure from which it began. The calculation leaves out thermal and zero-point expansion."]}, "run_times": {"this_property": ["Our DFT code, r²SCAN DFPT permittivity and Born charges with their ground state (55 atoms, 32 k-points, further k-points of its own for the field's response): 38 s on 16 vCPUs (Intel Xeon).", "Our DFT code, RPA@r²SCAN dielectric matrix at one q-point with its ground state (55 atoms, 2 k-points, 2,121 empty bands, 100 eV screening cutoff): 3.0 min on 16 vCPUs (Intel Xeon).", "Our DFT code, DD-RSH-CAM single point (55 atoms, 18 k-points): 2.8 min on 32 vCPUs (Intel Xeon).", "Our DFT code, DD-RSH-CAM's screened stand-in single point with band energies (55 atoms, 18 k-points, bands at 2 k-points): 3.7 min on 32 vCPUs (Intel Xeon).", "Our DFT code, r²SCAN single point, 2 runs (55 atoms): 8 s (18 k-points) and 20 s (96 k-points) on 16 vCPUs (AMD EPYC).", "Our DFT code, r²SCAN single point with band energies, 3 runs (55 atoms): from 11 s (18 k-points, bands at 30 k-points) to 22 s (18 k-points, bands at 92 k-points) on 16 vCPUs, summing to 48 s.", "Our DFT code, HSE06 single point with band energies (55 atoms, 18 k-points, bands at 2 k-points): 3.2 min on 32 vCPUs (Intel Xeon).", "Our DFT code, r²SCAN DFPT Γ-point phonons, permittivity and Born charges with their ground state (55 atoms, 32 k-points, further k-points of its own for the field's response): 3.3 min on 16 vCPUs (Intel Xeon).", "pydefect, finite-size charge corrections, 10 runs: 2 to 3 s each on 4 vCPUs, summing to 26 s.", "Its runs, timed or not, include those on the perfect crystal, and the semilocal search for the defect's structures."]}}